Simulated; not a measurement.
{"formula": "Ba2AuZn3Sn4", "space_group": "P-4m2", "property": "Mössbauer parameters", "of": {"nucleus": "197Au"}, "method": {"name": "r²SCAN", "program": "dft", "known_error": "Those of linear gold(I) were 11 to 38% too small, and those of square-planar gold(III) up to 1.9 mm/s off, most of all where the measured one is near zero."}, "notes": ["Spin–orbit coupling is left out, which can move the gradients at and beside Au and Sn. In our tests it moved some heavy elements' by next to nothing, and Bi's in Bi₂Se₃ by over half.", "The line was fitted to shifts from −1.47 to +2.45 mm/s, so one outside that range may be further off."], "structure": {"cell": {"a": 4.787, "c": 11.237}, "sites": [["Ba", "2g", 0, 0.5, 0.242], ["Au", "1a", 0, 0, 0], ["Zn", "1b", 0.5, 0.5, 0], ["Zn", "2g", 0, 0.5, 0.6341], ["Sn", "1c", 0.5, 0.5, 0.5], ["Sn", "1d", 0, 0, 0.5], ["Sn", "2g", 0, 0.5, 0.8729]], "relaxed_in": "r²SCAN", "starting_structure": "a calculated one from the Alexandria database"}, "values": {"sites": {"Au": {"isomer_shift_mm_per_s": null, "quadrupole_splitting_mm_per_s": -0.81, "Vzz_1e21_V_per_m2": -7.66, "asymmetry": 0, "Vzz_axis": "along c"}}}, "ground_state": {"method": "r²SCAN", "program": "dft", "energy_above_hull_meV_per_atom": 16, "magnetic_order": "none"}, "notes_on_the_results": {"notes": ["The parameters are for atoms at rest. Velocities are for the γ ray of 77.3 keV. The splitting has the sign of eQVzz, for the ground level's tabulated quadrupole moment Q of +547 mb (Stone, IAEA, INDC(NDS)-0833, 2021).", "At Au the isomer shift comes out as +2.58 mm/s.", "By Löwdin's projections in the DFT code, Au's d orbitals hold 9.67 electrons, and dxy + dx²−y² − (dxz + dyz)/2 − dz² is +0.01, with z along the axis of Vzz. These counts move charge from anions to cations, so they compare only between sites with like neighbours, and to about 0.03 electron. A positive imbalance makes Vzz more positive, but uneven p orbitals, which aren't counted, often outweigh it.", "The isomer shift is against a source in Pt, from the density at the nucleus by a straight line that is fitted to the measured shifts of 12 sites. It misses those by nearly a fifth of their range, so the shift isn't given as a value."]}, "run_times": {"this_property": ["r²SCAN single point with electric field gradients (10 atoms, 1,440 k-points): 87 s on 4 vCPUs (Intel Xeon).", "r²SCAN single point with electric field gradients on a coarser k-mesh as a check (10 atoms, 726 k-points): 47 s on 4 vCPUs (Intel Xeon).", "r²SCAN single point (10 atoms, 384 k-points): 41 s on 4 vCPUs (AMD EPYC).", "Together these used 12 vCPU-minutes."]}}